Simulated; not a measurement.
{"formula": "Cs3BaMn2F9", "space_group": "P-3m1", "property": "band gap", "method": {"name": "HSE06, without phonons or spin–orbit coupling", "program": "dft"}, "notes": ["Excitations within a partly filled d shell can absorb light far below this gap.", "The remaining notes are on the crystal's structure and ground state.", "r²SCAN+U can choose the wrong magnetic order, or give one to a crystal that really has none."], "caution": "The crystal's structure or ground state is in some doubt; see the notes after the results.", "structure": {"cell": {"a": 6.388, "c": 7.986}, "sites": [["Cs", "1a", 0, 0, 0], ["Cs", "2d", "1/3", "2/3", 0.3169], ["Ba", "1b", 0, 0, 0.5], ["Mn", "2d", "1/3", "2/3", 0.8519], ["F", "3e", 0.5, 0, 0], ["F", "6i", 0.1807, 0.8193, 0.6946]], "relaxed_in": "r²SCAN+U (U = 1.7 eV on Mn)", "starting_structure": "a calculated one from the Alexandria database"}, "values": {"band_gap_eV": 5.52, "gap_type": "indirect", "valence_top_at": "H", "conduction_bottom_at": "Γ", "least_direct_gap_eV": 5.56, "least_direct_gap_at": "Γ", "sizes_of_the_largest_moments_within_atomic_spheres_μB": {"Mn": 4.26}}, "ground_state": {"method": "r²SCAN+U", "program": "dft", "energy_above_hull_meV_per_atom": 33, "band_gap_eV": 4.57, "magnetic_order": "antiferromagnetic"}, "notes_on_the_results": {"notes": ["The remaining notes are on the crystal's structure and ground state.", "In rougher runs, whose k-points may differ, another magnetic order lies only 2.8 meV per Mn above the one that is given, and has a gap in r²SCAN+U that is about 0.4 eV narrower."], "on_the_method": {"known_error": "We have no test on such salts of divalent manganese, and in our tests on ten ionic halides without moments, to which it gave 4 to 6 eV, HSE06 was 1.1 to 2.6 eV narrower than the measured band gap."}}, "run_times": {"this_property": ["HSE06 single point with band energies (15 atoms, 18 k-points, bands at 2 k-points, spin-polarised): 55 s on 16 vCPUs (Intel Xeon)."]}}